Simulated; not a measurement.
{"formula": "ZnS", "space_group": "P3m1", "property": "effective masses", "method": {"name": "r²SCAN without spin–orbit coupling or phonons, as the bare bands' conductivity masses, averaged over each edge's carriers at 300 K", "program": "The DFT code and BoltzTraP2 26.3.1", "known_error": "In our tests against HSE06 with spin–orbit coupling, r²SCAN's mean masses were 8% off for the electrons of 12 semiconductors and 13% off for the holes of nine, which were mostly too light."}, "notes": ["A carrier's mass is the harmonic mean over directions.", "The distance to the next band is the least at one k-point, among the states within 0.1 eV of the edge.", "Spin–orbit coupling splits a degenerate valence top, and can make the holes' density-of-states mass lighter.", "The remaining notes are on the crystal's structure and ground state.", "The gap in r²SCAN is typically 20 to 30% too narrow, by our tests."], "structure": {"cell": {"a": 3.81, "c": 43.598}, "sites": [["Zn", "1a", 0, 0, 0], ["Zn", "1a", 0, 0, 0.143], ["Zn", "1a", 0, 0, 0.3572], ["Zn", "1a", 0, 0, 0.5714], ["Zn", "1a", 0, 0, 0.7143], ["Zn", "1b", "1/3", "2/3", 0.0715], ["Zn", "1b", "1/3", "2/3", 0.2857], ["Zn", "1b", "1/3", "2/3", 0.4287], ["Zn", "1b", "1/3", "2/3", 0.6428], ["Zn", "1b", "1/3", "2/3", 0.8572], ["Zn", "1c", "2/3", "1/3", 0.2143], ["Zn", "1c", "2/3", "1/3", 0.5], ["Zn", "1c", "2/3", "1/3", 0.7857], ["Zn", "1c", "2/3", "1/3", 0.9286], ["S", "1a", 0, 0, 0.0535], ["S", "1a", 0, 0, 0.1965], ["S", "1a", 0, 0, 0.4108], ["S", "1a", 0, 0, 0.6249], ["S", "1a", 0, 0, 0.7678], ["S", "1b", "1/3", "2/3", 0.1251], ["S", "1b", "1/3", "2/3", 0.3392], ["S", "1b", "1/3", "2/3", 0.4822], ["S", "1b", "1/3", "2/3", 0.6965], ["S", "1b", "1/3", "2/3", 0.9108], ["S", "1c", "2/3", "1/3", 0.2679], ["S", "1c", "2/3", "1/3", 0.5535], ["S", "1c", "2/3", "1/3", 0.8392], ["S", "1c", "2/3", "1/3", 0.9822]], "relaxed_in": "r²SCAN", "starting_structure": "a calculated one from the Materials Project"}, "values": {"electron_mass_mₑ": 0.2, "electron_masses_by_direction_mₑ": {"in the ab plane": 0.21, "along c": 0.19}, "electron_density_of_states_mass_mₑ": 0.2, "effective_density_of_conduction_states_at_300_K_per_cm3": 2.2e+18, "conduction_bottom_at": "Γ", "distance_to_the_next_conduction_band_eV": 0.01, "hole_mass_mₑ": 1.2, "hole_masses_by_direction_mₑ": {"in the ab plane": 1.1, "along c": 1.6}, "hole_density_of_states_mass_mₑ": 1.9, "effective_density_of_valence_states_at_300_K_per_cm3": 6.4e+19, "valence_top_at": "Γ", "distance_to_the_next_valence_band_eV": 0.0}, "measured": ["Measured on ZnS (phase not stated): electron mass 0.28 m_e (300 K).", "Measured on ZnS (wurtzite, P63mc): electron mass 0.27 m_e (in the basal plane).", "Measured on ZnS (wurtzite, P63mc): electron mass 0.28 m_e (along c).", "Measured on ZnS (hexagonal (C6v)): electron mass 0.28 m_e (single crystal).", "Measured on ZnS (wurtzite, P63mc): electron mass 0.28 m_e (in the basal plane).", "Measured on ZnS (phase not stated): hole mass 0.58 m_e.", "Measured on ZnS (α, P63mc): hole mass 0.5 m_e (in the basal plane).", "Measured on ZnS (P63mc): hole mass 1.4 m_e (along c, top).", "Measured on ZnS (phase not stated): hole mass 0.58 m_e (300 K, zincblende and wurtzite not distinguished).", "Measured on ZnS (hexagonal): hole mass 1.4 m_e (along c, heavy hole).", "Measured on ZnS (phase not stated): hole mass 0.59 m_e."], "ground_state": {"method": "r²SCAN", "program": "dft", "energy_above_hull_meV_per_atom": 0, "magnetic_order": "none"}, "notes_on_the_results": {"notes": ["Two bands meet at the valence top."]}, "run_times": {"this_property": ["r²SCAN single point with band energies, 6 runs (28 atoms, 36 k-points): from 18 s (bands at 16 k-points) to 1.8 min (bands at 320 k-points) on 16 vCPUs (AMD EPYC), summing to 5.7 min.", "BoltzTraP2, band interpolation and Boltzmann transport (28 atoms, 21 bands, 224 irreducible k-points): 15 s on 4 vCPUs (AMD EPYC).", "Together these used 92 vCPU-minutes."]}}